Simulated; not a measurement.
{"formula": "RbCrV2O7", "space_group": "P2/c", "property": "surface energy and band edges", "of": {"face": "(1 1 -2)", "termination": "half a plane of O, with half a plane of O at 0.34 Å and O at 0.80 Å beneath it as cut"}, "method": {"name": "r²SCAN+U (U = 1 eV on Cr and 1 eV on V) on a slab, with HSE06 for the band edges that are marked so", "program": "dft", "known_error": "Magnets with a gap are untested, and on ten faces of other crystals ionisation energies were on average 0.8 eV too low in r²SCAN and 0.4 eV off in HSE06, and up to 1.7 and 1.1 too low. No slab in those tests had a U."}, "notes": ["The slab was started in the crystal's magnetic order, and no other was tried at the face.", "The band edges are the crystal's own, and leave out the face's states in the gap.", "The moments are sizes, for each element's outermost atoms, however deep those lie. Each is within a sphere whose radius is about 0.4 of its atom's shortest bond, so a change in that bond at the face changes the value by that alone.", "The cut isn't flat, but goes round some atoms.", "With a U, the d or f electrons at a face may have several states, and no other was sought.", "The slab is bare and stoichiometric. A learned potential (PET-OMat) chose its cut and starting positions, from which r²SCAN+U relaxed it, with its middle held. A reconstruction may have been missed.", "The remaining notes are on the crystal's structure and ground state.", "In our tests on oxides, the gap in r²SCAN with a U missed measured ones by 0.5 eV on average, and was about as often too wide as too narrow.", "r²SCAN+U can choose the wrong magnetic order, or give one to a crystal that really has none."], "caution": "The crystal's structure or ground state is in some doubt; see the notes after the results.", "values": {"surface_energy_J_per_m2": 0.8, "ionisation_energy_eV": 6.59, "electron_affinity_eV": 4.72, "ionisation_energy_hse06_eV": 7.51, "electron_affinity_hse06_eV": 4.39, "gap_at_face_eV": 1.51, "filled_surface_states_above_valence_top_eV": 0.36, "tensile_surface_stress_averaged_over_directions_N_per_m": 0.7, "outer_atoms_move_out_from_slab_middle_A": {"O": 0.01}, "moment_within_spheres_of_topmost_atoms_μB": {"Cr": 2.3}, "their_moment_within_spheres_in_the_crystal_μB": {"Cr": 2.38}}, "structure": {"cell": {"a": 8.411, "b": 4.868, "c": 6.865, "beta": 101.07}, "sites": [["Rb", "2e", 0, 0.3911, 0.25], ["Cr", "2b", 0.5, 0.5, 0], ["V", "4g", 0.3305, 0.0036, 0.1239], ["O", "2f", 0.5, 0.7144, 0.25], ["O", "4g", 0.1543, 0.1231, 0.6219], ["O", "4g", 0.2966, 0.3219, 0.0214], ["O", "4g", 0.3886, 0.1593, 0.3882]], "relaxed_in": "r²SCAN+U (U = 1 eV on Cr and 1 eV on V)", "starting_structure": "a calculated one from the Materials Project", "slab": {"atoms": 132, "thickness_A": 16.6, "surface_cell": {"a": 9.72, "b": 10.93, "gamma": 109.8}}}, "ground_state": {"method": "r²SCAN+U", "program": "dft", "energy_above_hull_meV_per_atom": 4, "magnetic_order": "ferromagnetic", "kind_of_order_is_decided_in_this_method": false}, "notes_on_the_results": {"notes": ["The cut breaks 10.0 Rb–O (2.91 to 3.21 Å), 6.0 V–O (1.94 to 2.50 Å) and 4.0 Cr–O (1.95 to 2.01 Å) bonds per nm², for the two new faces together.", "The remaining notes are on the crystal's structure and ground state.", "The magnetic order is undecided, since the lowest states are too close to rank with confidence."]}, "run_times": {"this_property": ["The learned potential PET-OMat, first guess at the structure, which DFT may not use (22 atoms): 8 s on 4 vCPUs (AMD EPYC).", "The learned potential PET-OMat, screening and relaxations of candidate slabs, 4 runs: from 2.9 min (at most 96 atoms, 1 face) to 10 min (at most 96 atoms, 15 faces) on 16 vCPUs (AMD EPYC), summing to 25 min.", "r²SCAN+U relaxation in a fixed cell, 6 runs (spin-polarised, cell with vacuum): from 86 s (88 atoms, 6 k-points, 5 steps) to 5.0 min (132 atoms, 6 k-points, 8 steps) on 16 vCPUs (AMD EPYC), summing to 17 min.", "r²SCAN+U single point, 12 runs (spin-polarised): from 7 s (22 atoms, 48 k-points) to 2.2 min (132 atoms, 6 k-points, cell with vacuum) on 16 vCPUs (AMD EPYC), summing to 13 min.", "r²SCAN+U single point with band energies, 4 runs (spin-polarised): from 10 s (22 atoms, 45 k-points, bands at 1 k-point) to 4.8 min (132 atoms, 6 k-points, bands at 17 k-points, cell with vacuum) on 16 vCPUs (AMD EPYC), summing to 13 min.", "HSE06 single point with band energies (22 atoms, 45 k-points, bands at 8 k-points, spin-polarised): 58 s on 16 vCPUs (AMD EPYC).", "HSE06 single point, 3 runs (88 atoms, spin-polarised, cell with vacuum): from 4.1 min to 9.2 min (both of those: 4 k-points) on 16 vCPUs (AMD EPYC), summing to 18 min.", "Together these used 23 vCPU-hours.", "These runs were for 3 cuts of its faces together."]}}